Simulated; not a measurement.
{"formula": "CaPd4AlSn2", "space_group": "R-3m", "property": "Mössbauer parameters", "of": {"nucleus": "119Sn"}, "method": {"name": "r²SCAN", "program": "dft", "known_error": "In our tests its isomer shifts missed 27 measured ones by 0.12 mm/s on average, and its splittings were typically a quarter off, and too large for tin(II)."}, "notes": ["The parameters are for atoms at rest. Velocities are for the γ ray of 23.87 keV. The splitting has the sign of eQVzz, for the excited level's tabulated quadrupole moment Q of −132 mb (Stone, IAEA, INDC(NDS)-0833, 2021).", "The isomer shift is against CaSnO₃ or SnO₂, from the density at the nucleus by a straight line that is fitted to the measured shifts of 27 sites. How well it ranks similar crystals hasn't been tested.", "Spin–orbit coupling is left out, which can move the gradients at and beside Sn. In our tests it moved some heavy elements' by next to nothing, and Bi's in Bi₂Se₃ by over half."], "values": {"sites": {"Sn": {"isomer_shift_mm_per_s": 1.66, "quadrupole_splitting_mm_per_s": -0.72, "Vzz_1e21_V_per_m2": 8.66, "asymmetry": 0, "Vzz_axis": "along c (towards a neighbouring Pd)"}}}, "structure": {"cell": {"a": 4.518, "c": 25.412}, "sites": [["Ca", "3a", 0, 0, 0], ["Pd", "6c", 0, 0, 0.1377], ["Pd", "6c", 0, 0, 0.4037], ["Al", "3b", 0, 0, 0.5], ["Sn", "6c", 0, 0, 0.2474]], "relaxed_in": "r²SCAN", "starting_structure": "a calculated one from the Alexandria database"}, "ground_state": {"method": "r²SCAN", "program": "dft", "energy_above_hull_meV_per_atom": 66, "magnetic_order": "none"}, "notes_on_the_results": {"notes": ["By Löwdin's projections, Sn's valence shell holds 1.35 s and 2.88 p electrons, of which the p orbital along the axis of Vzz holds 0.94 electrons, and the two across it 0.97 each on average. These counts move charge from anions to cations, so they compare only between sites with like neighbours, and to about 0.03 electron. In our tests an imbalance of under 0.2 electron followed the gradient poorly. In a few test crystals an s electron was worth about +3.6 mm/s of shift, and a p electron −0.4."]}, "run_times": {"this_property": ["r²SCAN single point with electric field gradients, 2 runs (8 atoms): 9 s (1,372 k-points) and 15 s (2,916 k-points) on 16 vCPUs (Intel Xeon).", "r²SCAN single point (8 atoms, 722 k-points): 32 s on 4 vCPUs (AMD EPYC).", "Together these used 8.5 vCPU-minutes."]}}